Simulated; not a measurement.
{"formula": "YPdF6", "space_group": "P-1", "property": "effective masses", "method": {"name": "r²SCAN without spin–orbit coupling or phonons, as the bare bands' conductivity masses, averaged over each edge's carriers at 300 K", "program": "The DFT code and BoltzTraP2 26.3.1"}, "notes": ["A carrier's mass is the harmonic mean over directions.", "The distance to the next band is the least at one k-point, among the states within 0.1 eV of the edge.", "The moments are held in their order, which a real crystal may have lost at 300 K. Another order, even of nearly the same energy, can halve or double a heavy mass.", "Values are capped at 50 mₑ. A heavier mass is only rough, and the interpolation's noise can make it far too light.", "The remaining notes are on the crystal's structure and ground state.", "r²SCAN can choose the wrong magnetic order, or give one to a crystal that really has none."], "caution": "Some of these results are doubtful; see the notes after them.", "structure": {"cell": {"a": 5.112, "b": 5.278, "c": 5.704, "alpha": 90.11, "beta": 115.66, "gamma": 117.79}, "sites": [["Y", "1a", 0, 0, 0], ["Pd", "1g", 0, 0.5, 0.5], ["F", "2i", 0.141, 0.4034, 0.2605], ["F", "2i", 0.1497, 0.2711, 0.7364], ["F", "2i", 0.4885, 0.8925, 0.7518]], "relaxed_in": "r²SCAN", "starting_structure": "a calculated one from the Alexandria database"}, "values": {"electron_mass_mₑ": 12, "electron_masses_by_direction_mₑ": {"at 5° from c": 7.0, "at 5° from b": 11, "at 4° from the normal to the bc plane": "over 50"}, "electron_density_of_states_mass_mₑ": 10, "effective_density_of_conduction_states_at_300_K_per_cm3": 8.4e+20, "distance_to_the_next_conduction_band_of_its_spin_eV": 0.54, "hole_mass_mₑ": 22, "hole_masses_by_direction_mₑ": {"at 23° from a": 9.9, "at 3° from c": 33, "at 3° from the normal to the ac plane": "over 50"}, "hole_density_of_states_mass_mₑ": 15, "effective_density_of_valence_states_at_300_K_per_cm3": 1.4e+21, "distance_to_the_next_valence_band_of_its_spin_eV": 1.02}, "ground_state": {"method": "r²SCAN", "program": "dft", "energy_above_hull_meV_per_atom": 108, "magnetic_order": "antiferromagnetic"}, "notes_on_the_results": {"notes": ["Electrons: 7.00 mₑ at 5° from c, 10.9 at 5° from b and 150 at 4° from the normal to the bc plane, with a harmonic mean of 12.5. Their density-of-states mass, with all bands and valleys, is 10.4 mₑ. At the edge's own wavevector, the next band of its spin lies 0.67 eV higher. Among the states within 0.1 eV of the edge, that vertical distance falls to about 0.54 eV.", "Holes: 9.94 mₑ at 23° from a, 32.7 at 3° from c and 270 at 3° from the normal to the ac plane, with a harmonic mean of 22.2. Their density-of-states mass, with all bands and valleys, is 14.8 mₑ. At the edge's own wavevector, the next band of its spin lies 1.12 eV lower. Among the states within 0.1 eV of the edge, that vertical distance falls to about 1.02 eV.", "The gap of these bands, 1.02 eV, is well under HSE06's, 2.81, so their edges may be other states than the real ones, or have other shapes.", "The magnetic cell is twice as large as the crystal's primitive cell. That folds the bands, so the next band can be the same one, brought from another wavevector.", "The remaining notes are on the crystal's structure and ground state.", "The crystal's relaxation began in space group R-3 with 8 atoms in the primitive cell, and didn't keep that symmetry.", "Without a U, the gap in r²SCAN of a compound with moments on an open d shell can be several times too narrow."], "on_the_method": {"known_error": "We have no test on magnets or on bands as narrow as its electrons' and holes', whose masses depend strongly on the functional, and whose real carriers often hop as small polarons."}}, "run_times": {"this_property": ["r²SCAN single point with band energies, 4 runs (16 atoms, 168 k-points, spin-polarised): from 25 s (bands at 233 k-points) to 63 s (bands at 320 k-points) on 16 vCPUs (AMD EPYC), summing to 3.0 min.", "BoltzTraP2, band interpolation and Boltzmann transport (16 atoms, 4 bands, 311 irreducible k-points): 3 s on 4 vCPUs (AMD EPYC).", "Together these used 47 vCPU-minutes."]}}